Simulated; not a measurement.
{"formula": "CaCoZn2Ga", "space_group": "P4/mmm", "property": "relaxed structure and formation energy", "method": {"name": "r²SCAN", "program": "dft", "known_error": "On magnetic metals in our tests, it missed measured formation enthalpies by 0.08 eV per atom and volumes by 2% on average. Its competing phases and elements may have used any of our builds. Put on one zero, their energies agreed within 0.13 meV per atom in nine of ten, but about one magnetic run in fifty ended in another state."}, "notes": ["A learned potential took the relaxation's first steps, and DFT finished it. No distortion of lower symmetry was looked for, except any that an order of spins or orbitals brings, so the crystal may be unstable against one.", "The hull is built from a list of measured and predicted phases of these elements, in the same method. Most of those were relaxed by a learned potential and then loosely by DFT, which in a few left the potential's cell as it was.", "In our tests the cohesive energies of 22 transition metals missed by 0.4 eV per atom on average, and a compound carries its elements' errors in proportion.", "The states at the Fermi level are averaged over about 0.1 eV.", "Our list of phases has no other structure of this formula, so none was compared.", "r²SCAN puts the magnetic metals Cr, Fe and Co too low in energy beside many of their compounds, so one that has been made can seem unstable, most of all where that element is among its competing phases. In our tests, the formation energies of CoSb, Co₂P, Zr₂Co, HfCo₂, FeGe, FeSi and Cr₃Si lay about 0.1 to 0.2 eV per atom above measured ones, but those of Pt's alloys with Cr or Fe (CrPt₃, FePt, FePt₃ and Fe₃Pt) lay about as far below.", "r²SCAN can give a metal moments that are too large, or that the real one lacks, and can choose the wrong order."], "structure": {"cell": {"a": 4.581, "c": 4.468}, "sites": [["Ca", "1a", 0, 0, 0], ["Co", "1d", 0.5, 0.5, 0.5], ["Zn", "2e", 0, 0.5, 0.5], ["Ga", "1c", 0.5, 0.5, 0]], "relaxed_in": "r²SCAN", "before_relaxation": {"source": "a calculated one from the Alexandria database", "space_group": "P4/mmm", "cell": {"a": 4.639, "c": 4.517}, "sites": [["Ca", "1a", 0, 0, 0], ["Co", "1d", 0.5, 0.5, 0.5], ["Zn", "2e", 0, 0.5, 0.5], ["Ga", "1c", 0.5, 0.5, 0]]}}, "values": {"formation_energy_eV_per_atom": -0.175, "energy_above_hull_meV_per_atom": 149, "cohesive_energy_eV_per_atom": 2.69, "band_gap_eV": 0.0, "states_at_fermi_level_per_eV_per_atom": 0.35, "unenhanced_sommerfeld_coefficient_mJ_per_K2_per_mol_of_atoms": 0.82, "density_g_per_cm3": 5.3, "volume_Å3_per_atom": 18.75, "magnetic_order": "antiferromagnetic", "kind_of_order_is_decided_in_this_method": true, "net_moment_μB_per_formula_unit": 0.0, "dimensions_of_bonding": 3, "is_polar": false, "nearest_neighbours_Å": {"Co–Ga": 2.23, "Co–Zn": 2.29, "Ca–Zn": 3.2}, "neighbours": {"Ca": "8 Zn at 3.20 Å and 4 Ga at 3.24 Å [cuboctahedron]", "Co": "2 Ga at 2.23 Å and 4 Zn at 2.29 Å", "Zn": "2 Co at 2.29 Å (180° apart), 4 Ca at 3.20 Å and 4 Ga at 3.20 Å", "Ga": "2 Co at 2.23 Å (180° apart), 8 Zn at 3.20 Å and 4 Ca at 3.24 Å"}, "shortest_distances_of_other_pairs_Å": {"Zn–Zn": 3.24, "Ca–Co": 3.93}, "lowest_mixture_of_other_formulas": [{"formula": "CaZn5", "space_group": "P6/mmm", "share_of_atoms": 0.4, "formation_energy_eV_per_atom": -0.263, "structure_is_from": "the Materials Project"}, {"formula": "Ca2ZnGa3", "space_group": "Cm", "share_of_atoms": 0.4, "formation_energy_eV_per_atom": -0.546, "structure_is_from": "the Materials Project"}, {"formula": "Co", "share_of_atoms": 0.2}], "energy_above_that_mixture_meV_per_atom": 149}, "notes_on_the_results": {"notes": ["The formation energy is relative to fcc Ca, ferromagnetic fcc Co (lower in r²SCAN than its usual form), hcp Zn and α-Ga."]}, "run_times": {"relaxation_and_ground_state": ["The learned potential PET-OMat, first guess at the structure, which DFT may not use (5 atoms): 9 s on 4 vCPUs (AMD EPYC).", "r²SCAN single point, 12 runs: from 7 s (5 atoms, 320 k-points, light settings) to 30 s (10 atoms, 160 k-points, spin-polarised, light settings) on 4 vCPUs (Intel Xeon), summing to 3.5 min.", "r²SCAN single point (10 atoms, 8×8×8 k-mesh, spin-polarised): 13 s on 16 vCPUs (Intel Xeon).", "r²SCAN relaxation (5 atoms, 384 k-points, spin-polarised, 5 steps): 31 s on 4 vCPUs (Intel Xeon).", "r²SCAN single point with band energies (10 atoms, 8×8×8 k-mesh, bands at 114 k-points, spin-polarised): 41 s on 16 vCPUs (Intel Xeon).", "Together these used 31 vCPU-minutes."]}}